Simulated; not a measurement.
{"formula": "WO(P2O7)", "space_group": "Pnma", "property": "spin–orbit splittings at the band edges", "method": {"name": "r²SCAN with spin–orbit coupling", "program": "dft", "known_error": "In our tests on 11 semiconductors with no atom heavier than tellurium, r²SCAN's split-off energies were typically 5% under the measured ones (in Carrier and Wei, arXiv:cond-mat/0403409), while its gaps are usually too narrow, and its spin splittings have had only one test against measurement (Sakano et al., arXiv:1205.3005)."}, "notes": ["The bands, and so the gap, were made self-consistent with spin–orbit coupling, with no atom moved.", "The crystal has an inversion, which with time reversal keeps every level twofold, so no band's spins are split.", "Coordinates of k are in the reciprocal axes of the conventional cell.", "The remaining notes are on the crystal's structure and ground state.", "The gap in r²SCAN is typically 20 to 30% too narrow, by our tests."], "caution": "The crystal's structure or ground state is in some doubt; see the notes after the results.", "values": {"r²SCAN_gap_without_the_coupling_eV": 2.47, "r²SCAN_gap_with_the_coupling_eV": 2.45, "valence_top_at": "zone-boundary point k = (0.5, 0, 0.5)", "conduction_bottom_at": "Γ", "valence_spin_splitting_meV": 0, "valence_spin_splitting_coefficient_α_eV_Å": 0, "conduction_spin_splitting_meV": 0, "conduction_spin_splitting_coefficient_α_eV_Å": 0}, "structure": {"cell": {"a": 10.396, "b": 5.197, "c": 11.496}, "sites": [["W", "4c", 0.1812, 0.25, 0.1384], ["P", "4c", 0.0341, 0.25, 0.8526], ["P", "4c", 0.1244, 0.25, 0.6147], ["O", "4c", 0.1012, 0.25, 0.9669], ["O", "4c", 0.1403, 0.25, 0.755], ["O", "4c", 0.2384, 0.25, 0.2755], ["O", "4c", 0.4918, 0.25, 0.9239], ["O", "8d", 0.0482, 0.5103, 0.1677], ["O", "8d", 0.2102, 0.0154, 0.5797]], "relaxed_in": "r²SCAN", "starting_structure": "a calculated one from the Alexandria database"}, "ground_state": {"method": "r²SCAN", "program": "dft", "energy_above_hull_meV_per_atom": 23, "magnetic_order": "none"}, "notes_on_the_results": {"notes": ["Without the coupling, neither edge is a threefold level that lies clear of the other bands, so no split-off energy is given.", "The remaining notes are on the crystal's structure and ground state.", "The crystal's relaxation began in space group P2_12_12_1 with 44 atoms in the primitive cell, and ended within 0.03 Å of the higher symmetry of space group Pnma.", "Started from a learned potential's guess instead, DFT relaxes the crystal into another form, with space group Pnma and 12.57 Å³ per atom, which is 8 meV per atom lower.", "The crystal lies 23 meV per atom above another structure of this formula, one from the Materials Project in space group C2/m."]}, "run_times": {"this_property": ["r²SCAN+SOC single point with band energies (44 atoms, 16 k-points, with a search for the band edges over many further k-points): 55 s on 16 vCPUs (Intel Xeon)."]}}